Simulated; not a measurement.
{"formula": "BaCuBi", "space_group": "P6_3/mmc", "property": "Seebeck coefficient against doping and temperature", "of": {"carriers": "holes"}, "method": {"name": "Boltzmann equation at a constant relaxation time, on HSE06's bands with spin–orbit coupling, as our own script fitted them to its levels and r²SCAN's", "program": "The DFT code and BoltzTraP2 26.3.1", "known_error": "In our tests on five undoped semimetals at 300 K, it had the wrong sign in two, and missed the measured coefficients by 8 to 79 μV/K, while it gave another, Fe₂VAl, a false gap of about 1 eV. In later tests with the DFT code on ScAs and WSi₂, whose bands overlap by over 1 eV, it had the right signs, and missed their small coefficients by up to 7 μV/K. Our only test on a doped crystal whose bands overlap by over 0.1 eV in r²SCAN was Cu₃SbSe₄, which is really a semiconductor, and there it missed measured coefficients by up to 370 μV/K."}, "notes": ["BoltzTraP2 interpolated the bands from 295 k-points that symmetry leaves distinct, and misses further points near the edges by about 2 meV.", "Each mass is that of one parabolic band with as many holes and the same conductivity or Seebeck coefficient. Those are of the holes alone, and count the undoped crystal's own among them.", "The values without an axis are for grains of all orientations side by side.", "While one sign of carrier conducts, the coefficient depends on how the relaxation time changes with energy, and not on its length. The second set of values has scattering in proportion to the density of states, which in doped crystals missed measurements by more, nearly always falling short, and sometimes had the wrong sign. Among undoped semimetals it had the measured sign in CoSi, NbP, NbAs, TaAs and ScAs, but on r²SCAN's bands not in Fe₂VAl.", "Doping only moves the Fermi level in the static crystal's bands, which is crude at 10²¹ per cm³. Phonon drag and polarons are left out, and whether the crystal can be so doped or so heated isn't calculated."], "caution": "Some of these results are doubtful; see the notes after them.", "structure": {"cell": {"a": 4.691, "c": 9.524}, "sites": [["Ba", "2a", 0, 0, 0], ["Cu", "2c", "1/3", "2/3", 0.25], ["Bi", "2d", "1/3", "2/3", 0.75]], "relaxed_in": "r²SCAN+rVV10", "starting_structure": "a measured one from the Crystallography Open Database"}, "values": {"seebeck_coefficient_microvolt_per_K": null}, "ground_state": {"method": "r²SCAN+rVV10", "program": "dft", "energy_above_hull_meV_per_atom": 62, "magnetic_order": "none"}, "notes_on_the_results": {"notes": ["Those differ slightly, which adds to the error of any difference between the runs, and can by itself fail a check.", "The fit to HSE06's levels misses by more than our check allows. So the figures are only a guide, and aren't counted as this crystal's values.", "The bands are r²SCAN's, corrected by a fit to HSE06's own levels at 65 k-points. Near the edges the fit misses a point that is left out of it by about 136 meV, on average.", "The bands have an overlap of 0.30 eV, against an overlap of 0.40 eV in r²SCAN with spin–orbit coupling. A narrow gap or an overlap can change much with the method, and these results with it.", "Within 0.3 eV of their top, the valence bands have maxima at a point near k = (0, 0, 0.1) (2 valleys) and at a point near k = (0, 0, 0.23) (2 valleys, 0.16 eV lower). Here k is in the reciprocal axes of the conventional cell. Valleys with a barrier of under 15 meV between them count as one.", "If the real crystal has a gap, even HSE06 may leave it too narrow or closed, since the structure was relaxed without one, which can move the bonds that set it.", "The undoped crystal's own electrons and holes change the coefficient by 10 μV/K or more up to 10¹⁹ per cm³ at 300 K, up to 10¹⁹ at 600 K and up to 10²⁰ at 900 K, and the second set's often at heavier doping and lower temperature too. Those values, of which some even have their sign reversed, hang on the overlap, and on giving electrons and holes the same relaxation time.", "The undoped values hang on the overlap, and the coefficient above all on the assumption that electrons and holes have the same relaxation time. At 300, 600 and 900 K the two sets disagree even in its sign, so the bands alone don't settle it.", "A null Seebeck coefficient at one doping is where the Fermi level would lie over 0.5 eV beyond the overlap, which wasn't calculated.", "The highest power factor is sought among the dopings of 10¹⁷ to 10²¹ per cm³ that give the coefficient the carriers' own sign, and leave the Fermi level within 0.5 eV of the overlap. At 900 K it is still rising at one of those limits. At 300, 600 and 900 K its coefficient is under 100 μV/K in size, so the carriers' own conduction of heat would leave a poor thermoelectric.", "The remaining notes are on the crystal's structure and ground state.", "The ground state's bands, in r²SCAN+rVV10, touch or overlap only slightly, and that functional can close a real gap.", "Spin–orbit coupling takes the ground state's density of states at the Fermi level from 0.04 to 0.08 per eV per atom."]}, "run_times": {"this_property": ["r²SCAN single point, 2 runs (6 atoms): 5 s (75 k-points) and 14 s (726 k-points) on 4 vCPUs (AMD EPYC).", "r²SCAN single point with band energies, 2 runs (6 atoms, 324 k-points): 12 s (bands at 8 k-points) and 22 s (bands at 115 k-points) on 4 vCPUs (AMD EPYC).", "r²SCAN single point with band energies (6 atoms, 324 k-points, bands at 331 k-points): 11 s on 16 vCPUs (AMD EPYC).", "r²SCAN+SOC single point with band energies, 7 runs (6 atoms, 405 k-points): from 9 s (bands at 14 k-points) to 34 s (bands at 120 k-points) on 16 vCPUs, summing to 2.3 min.", "Gaussian-process model of a hybrid's correction to the bands, 5 runs: 1 to 2 s each on 4 vCPUs, summing to 7 s.", "HSE06+SOC single point with band energies (6 atoms, 32 k-points, bands at 18 k-points, light settings): 7.6 min on 16 vCPUs (AMD EPYC).", "HSE06+SOC single point with band energies, 3 runs (6 atoms, 32 k-points, bands at 13 k-points, light settings): 1.7 min each on 16 vCPUs (AMD EPYC), summing to 5.1 min.", "BoltzTraP2, band interpolation and Boltzmann transport (6 atoms, 6 bands, 295 irreducible k-points): 15 s on 4 vCPUs (AMD EPYC).", "BoltzTraP2, band interpolation and search for valleys (6 atoms, 6 bands, 295 irreducible k-points): 12 s on 4 vCPUs (AMD EPYC).", "Together these used 4.1 vCPU-hours."]}}